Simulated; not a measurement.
{"formula": "SrZnAsBr", "space_group": "R-3m", "property": "refractive index and optical absorption", "method": {"name": "r²SCAN+rVV10 by independent particles, moved to HSE06's gap, without excitons, local fields, phonons or spin–orbit coupling", "program": "dft", "known_error": "In our tests on 54 crystals with direct gaps over 1.2 eV, it missed the refractive index measured below the gap by 3% on average, while Abbe numbers were about a quarter too high, and absorption near the edge was often only half the measured."}, "notes": ["Local fields would lower the index and the absorption most for light polarised perpendicular to its layers. In our tests on four layered semiconductors, that index less the one within the layers was 0.2 to 0.6 too high, so a large birefringence may be half the real one, and a small one many times too small or of the wrong sign.", "The onsets share the error of HSE06's gap. In our tests on 150 semiconductors to which it gave 1 to 4 eV, HSE06 missed the measured gap by 0.3 eV on average, and was up to about 1 eV too narrow in ionic ones."], "caution": "Some of these results are doubtful; see the notes after them.", "values": {"refractive_index_at_long_wavelengths": 2.55, "electronic_permittivity": 6.49, "refractive_index_at_589_nm": 3.01, "refractive_index_at_589_nm_by_polarisation": {"across c": 3.2, "along c": 2.6}, "birefringence_at_long_wavelengths": 0.183, "birefringence_at_589_nm": 0.593, "abbe_number": null, "onset_of_direct_absorption_at_1_per_μm_eV": 2.12, "onset_above_band_gap_eV": 0.77, "onset_of_direct_absorption_at_10_per_μm_eV": 2.51, "direct_absorption_at_589_nm_per_μm": 0.65, "efficiency_of_an_ideal_solar_cell_0.5_μm_thick_by_direct_absorption_percent": 13.3}, "structure": {"cell": {"a": 4.266, "c": 41.051}, "sites": [["Sr", "6c", 0, 0, 0.0876], ["Zn", "6c", 0, 0, 0.3107], ["As", "6c", 0, 0, 0.3733], ["Br", "6c", 0, 0, 0.2041]], "relaxed_in": "r²SCAN+rVV10", "starting_structure": "a calculated one from the Alexandria database"}, "ground_state": {"method": "r²SCAN+rVV10", "program": "dft", "energy_above_hull_meV_per_atom": 44, "magnetic_order": "none"}, "notes_on_the_results": {"notes": ["Every transition is moved up by 0.46 eV, which makes the least direct gap 1.35 eV, as in HSE06. That is also its band gap.", "The transition across r²SCAN+rVV10's least direct gap, at Γ, is forbidden or nearly so: its Kane energy 2|p|²/m is under 0.01 eV. The first transition at that point whose mean Kane energy is 1 eV or more lies 0.80 eV higher.", "Direct absorption that is under 1 per μm, but can still matter in a thick piece, begins at the least direct gap of 1.35 eV.", "Some polarisation reaches 1 per μm at 2.11 eV, and at 2.94 eV all of them do, a spread of 0.83 eV. By axis, it is first reached at 2.11 eV across c and 2.94 eV along c.", "Up to 8 eV, the mean ε₂, smoothed by 0.1 eV, has peaks of 14 at 4.2 eV and 8.4 at 6.1 eV.", "Light of 589 nm lies above the direct gap, so the index there is the real part of a complex one, which we haven't tested and which can change fast with the wavelength. The mean index rises by 0.1551 from 656 to 486 nm, for an Abbe number of 13.1, which doesn't count, since the crystal absorbs at or near those wavelengths.", "Sunlight (AM1.5G) offers 34.8 mA/cm² above the band gap of 1.35 eV, of which a film 500 nm thick on a mirror, with no reflection at its front, absorbs 14.1. With only the radiative loss of a perfect absorber with that gap, a film's efficiency would be 13.3%.", "Spin–orbit coupling, which is left out, narrows the band gap by 0.09 eV, and may move the onsets by as much.", "The remaining notes are on the crystal's structure and ground state.", "At its size, the gap in r²SCAN+rVV10 is typically 20 to 40% too narrow, by our tests, and can be under half the real one."]}, "run_times": {"this_property": ["HSE06 single point with band energies (8 atoms, 100 k-points, bands at 1 k-point): 37 s on 16 vCPUs (Intel Xeon).", "r²SCAN+rVV10 single point with independent-particle optics (8 atoms, 169 k-points, 94 bands, k·p interpolation between the k-points): 58 s on 4 vCPUs (Intel Xeon).", "r²SCAN+rVV10 single point with independent-particle optics (8 atoms, 169 k-points, 1 k-point for the optics, 23 empty bands): 37 s on 4 vCPUs (Intel Xeon).", "Together these used 16 vCPU-minutes."]}}